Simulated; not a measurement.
{"formula": "Cs2Hg3Cl8", "space_group": "C2/m", "property": "refractive index and optical absorption", "method": {"name": "r²SCAN+rVV10 by independent particles, moved to HSE06's gap, without excitons, local fields, phonons or spin–orbit coupling", "program": "dft", "known_error": "In our tests on 54 crystals with direct gaps over 1.2 eV, it missed the refractive index measured below the gap by 3% on average, while Abbe numbers were about a quarter too high, and absorption near the edge was often only half the measured."}, "notes": ["If p, d or f levels of Hg form a band edge, spin–orbit coupling mixes them, which can brighten a weak or forbidden transition, though not one that parity forbids, and can shrink the spread between polarisations.", "The onsets rest on HSE06's gap, which is too narrow in such halides, and leave out excitons, which lower a real edge and so take back part of that error. In our tests on five, that gap lay from 1.5 eV under the measured edge of absorption to 0.3 above it.", "Coordinates of k are in the reciprocal axes of the conventional cell.", "The remaining notes are on the crystal's structure and ground state.", "The gap of a halide in r²SCAN+rVV10 is typically 25 to 35% too narrow, by our tests."], "caution": "The crystal's structure or ground state is in some doubt; see the notes after the results.", "structure": {"cell": {"a": 15.629, "b": 10.319, "c": 5.671, "beta": 106.57}, "sites": [["Cs", "4i", 0.2644, 0, 0.9811], ["Hg", "2a", 0, 0, 0], ["Hg", "4h", 0, 0.3062, 0.5], ["Cl", "4i", 0.1103, 0, 0.3791], ["Cl", "4i", 0.3987, 0, 0.595], ["Cl", "8j", 0.0989, 0.2345, 0.8856]], "relaxed_in": "r²SCAN+rVV10", "starting_structure": "a calculated one from the Alexandria database"}, "values": {"refractive_index_at_long_wavelengths": 1.75, "electronic_permittivity": 3.06, "refractive_index_at_589_nm": 1.79, "refractive_index_at_589_nm_by_polarisation": {"at 29° from a": 1.7, "along b": 1.77, "at 45° from c": 1.89}, "birefringence_at_long_wavelengths": 0.169, "birefringence_at_589_nm": 0.185, "abbe_number": 28, "onset_of_direct_absorption_at_1_per_μm_eV": 4.37, "onset_above_band_gap_eV": 0.18, "onset_of_direct_absorption_at_10_per_μm_eV": 4.67, "direct_absorption_at_589_nm_per_μm": 0, "efficiency_of_an_ideal_solar_cell_0.5_μm_thick_by_direct_absorption_percent": 0.0}, "ground_state": {"method": "r²SCAN+rVV10", "program": "dft", "energy_above_hull_meV_per_atom": 49, "magnetic_order": "none"}, "notes_on_the_results": {"notes": ["Every transition is moved up by 0.89 eV, which makes the least direct gap 4.32 eV, as in HSE06. The band gap in HSE06 is 4.19 eV, and without phonons nothing is absorbed between the two.", "The transition across r²SCAN+rVV10's least direct gap, at a point near k = (0, 0.13, 0), is weak: its Kane energy 2|p|²/m is 0.42 eV, as a mean over polarisations. The first transition at that point whose mean Kane energy is 1 eV or more lies 2.02 eV higher.", "Some polarisation reaches 1 per μm at 4.32 eV, and at 4.68 eV all of them do, a spread of 0.36 eV. The first polarisation lies along b and the last at 31° from a, 90° apart.", "Up to 11 eV, the mean ε₂, smoothed by 0.1 eV, has peaks of 1.9 at 5.4 eV, 2.9 at 6.8 eV, 4.8 at 7.3 eV and 3.1 at 9.3 eV.", "The remaining notes are on the crystal's structure and ground state.", "The crystal's relaxation moved far from the starting structure."]}, "run_times": {"this_property": ["HSE06 single point with band energies (13 atoms, 12 k-points, bands at 6 k-points): 30 s on 16 vCPUs (Intel Xeon).", "r²SCAN+rVV10 single point with independent-particle optics (13 atoms, 45 k-points, 143 bands, k·p interpolation between the k-points): 1.7 min on 4 vCPUs (Intel Xeon).", "r²SCAN+rVV10 single point with independent-particle optics (13 atoms, 45 k-points, 1 k-point for the optics, 31 empty bands): 48 s on 4 vCPUs (Intel Xeon).", "Together these used 18 vCPU-minutes."]}}